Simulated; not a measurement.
{"formula": "Cs4KMn3Br12", "space_group": "Im-3m", "property": "relaxed structure and formation energy", "method": {"name": "r²SCAN+U+rVV10 (U = 1.7 eV on Mn)", "program": "dft", "known_error": "On oxides and halides with a U in our tests, it missed measured formation enthalpies by 0.03 eV per atom and volumes by 2% on average. Its competing phases and elements may have used any of our builds. Put on one zero, their energies agreed within 0.13 meV per atom in nine of ten, but about one magnetic run in fifty ended in another state."}, "notes": ["A learned potential took the relaxation's first steps, and DFT finished it. No distortion of lower symmetry was looked for, except any that an order of spins or orbitals brings, so the crystal may be unstable against one.", "The hull is built from a list of measured and predicted phases of these elements, in the same method. Most of those were relaxed by a learned potential and then loosely by DFT, which in a few left the potential's cell as it was.", "The energies of the metals with a U, and of O₂, F₂ and Cl₂, each have a shift that is fitted to measured formation enthalpies.", "The states at the Fermi level are averaged over about 0.1 eV.", "A label such as Br1 counts that element's sites, in the structure's order.", "The formation energy is relative to bcc Cs, bcc K, Mn's fitted energy and solid Br₂.", "Our list of phases has no other structure of this formula, so none was compared.", "r²SCAN+U+rVV10 can choose the wrong magnetic order, or give one to a crystal that really has none."], "caution": "Some of these results are doubtful; see the notes after them.", "values": {"formation_energy_eV_per_atom": -1.607, "energy_above_hull_meV_per_atom": 36, "band_gap_eV": 0.0, "states_at_fermi_level_per_eV_per_atom": 0.32, "unenhanced_sommerfeld_coefficient_mJ_per_K2_per_mol_of_atoms": 0.76, "density_g_per_cm3": 4.26, "volume_Å3_per_atom": 33.05, "magnetic_order": "ferromagnetic", "kind_of_order_is_decided_in_this_method": true, "net_moment_μB_per_formula_unit": 14.0, "dimensions_of_bonding": 3, "is_polar": false, "nearest_neighbours_Å": {"Mn–Br": 2.5, "K–Br": 2.99, "Cs–Br": 3.88}, "neighbours": {"Cs": "12 Br (6 at 3.88 and 6 at 3.89 Å) [CsBr₁₂ cuboctahedron]", "K": "6 Br at 2.99 Å [KBr₆ octahedron]", "Mn": "6 Br (2 at 2.50 and 4 at 2.74 Å) [MnBr₆ octahedron]", "Br1": "2 Mn at 2.74 Å (180° apart) and 4 Cs at 3.88 Å", "Br2": "1 Mn at 2.50 Å, 1 K at 2.99 Å and 4 Cs at 3.89 Å"}, "lowest_mixture_of_other_formulas": [{"formula": "CsMnBr3", "space_group": "P6_3/mmc", "share_of_atoms": 0.75, "formation_energy_eV_per_atom": -1.643, "structure_is_from": "the Materials Project"}, {"formula": "CsBr3", "space_group": "Pnma", "share_of_atoms": 0.1, "formation_energy_eV_per_atom": -1.102, "structure_is_from": "the Materials Project"}, {"formula": "KBr", "space_group": "Fm-3m", "share_of_atoms": 0.1, "formation_energy_eV_per_atom": -1.979, "structure_is_from": "the Materials Project"}, {"formula": "CsBr", "space_group": "Pm-3m", "share_of_atoms": 0.05, "formation_energy_eV_per_atom": -2.06, "structure_is_from": "the Materials Project"}], "energy_above_that_mixture_meV_per_atom": 36}, "structure": {"cell": {"a": 10.975}, "sites": [["Cs", "8c", 0.25, 0.25, 0.25], ["K", "2a", 0, 0, 0], ["Mn", "6b", 0, 0.5, 0.5], ["Br", "12d", 0.25, 0, 0.5], ["Br", "12e", 0.2726, 0, 0]], "relaxed_in": "r²SCAN+U+rVV10 (U = 1.7 eV on Mn)", "before_relaxation": {"source": "a calculated one from the Alexandria database", "space_group": "Im-3m", "cell": {"a": 11.171}, "sites": [["Cs", "8c", 0.25, 0.25, 0.25], ["K", "2a", 0, 0, 0], ["Mn", "6b", 0, 0.5, 0.5], ["Br", "12d", 0.25, 0, 0.5], ["Br", "12e", 0.2774, 0, 0]]}}, "notes_on_the_results": {"notes": ["Through its 6 Br, Mn shares corners with 4 Mn (Mn–Br–Mn 180°). That count leaves out Cs and K.", "Occupations of the d shells' natural orbitals, out of 1 for each spin, with U = 1.7 eV on Mn: Mn, majority 1.00 × 3, 0.98, 0.93 and minority 0.14, 0.08, 0.04 × 2, 0.03.", "The electrons with a U may settle in several states, and this is the lowest that a search found in this cell.", "Its Fermi level lies about 0.1 eV below a gap of about 3.2 eV, with 1 hole between them for every 20 atoms. A functional without exact exchange, or a high symmetry, can spread out a carrier that the real crystal traps.", "The crystal comes out as a metal with its U, which suits insulators: a U favours moments, and an order of charges or orbitals that would open a gap can be missed."]}, "run_times": {"relaxation_and_ground_state": ["The learned potential PET-OMat, first guess at the structure, which DFT may not use (20 atoms): 10 s on 4 vCPUs (AMD EPYC).", "r²SCAN+U+rVV10 single point, 9 runs (20 atoms, spin-polarised): from 13 s (2×2×2 k-mesh, light settings) to 24 s (3×3×3 k-mesh, light settings) on 4 vCPUs (Intel Xeon), summing to 2.9 min.", "r²SCAN+U+rVV10 single point, 8 runs (spin-polarised): from 10 s (20 atoms, 3×3×3 k-mesh, light settings) to 3.6 min (80 atoms, 64 k-points) on 16 vCPUs (Intel Xeon), summing to 6.3 min.", "r²SCAN+U+rVV10 search for the lowest filling of the orbitals, 2 runs (20 atoms, 2×2×2 k-mesh, spin-polarised, light settings): 31 to 34 s each on 4 vCPUs (Intel Xeon).", "r²SCAN+U+rVV10 relaxation, 3 runs (spin-polarised): from 19 s (20 atoms, 4×4×4 k-mesh, 5 steps) to 5.5 min (80 atoms, 16 k-points, 4 steps) on 16 vCPUs (Intel Xeon), summing to 6.5 min.", "r²SCAN+U+rVV10 single point with band energies, 2 runs (20 atoms, 256 k-points, spin-polarised): 29 s (bands at 11 k-points) and 46 s (bands at 32 k-points) on 16 vCPUs (Intel Xeon).", "Together these used 4.0 vCPU-hours."]}}